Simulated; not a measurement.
{"step": "Mo((CH3)3CN)2(N(CH3)2)2* → Mo((CH3)3CN)2(CH3NCH2)(N(CH3)2)* + H*", "covered_by": "B*, 27 in the cell, or 16.2 a nm²", "face": "Mo(321)", "about": "Part of a network of reactions for the thermal atomic layer deposition of Mo on itself. The slab was cut from the crystal at rev-vdW-DF2's lattice (a = 3.149 Å), and is 8.2 Å thick, with its lowest 45% of atoms held. It has narrow (110) terraces, between close-packed steps. In rev-vdW-DF2's tests of this slab with Cl, CO and an adatom, a finer k-mesh than the energies' moved an energy of adsorption by up to 0.02 eV (0.9%), a wider cell (where the site was the same) by 0.010 eV (0.5%), and more held layers by 0.007 eV (0.4%), where the percentages are of those energies' mean size.", "method": "Plane-wave PAW DFT in our DFT code. rev-vdW-DF2 made the structures and vibrations, from starts that learned potentials proposed, and r²SCAN+rVV10, optB88-vdW and RPBE are single points on those structures. optB88-vdW is close kin to rev-vdW-DF2, so their agreement shows little. RPBE has no dispersion, so it binds large fragments too weakly, to the slab and to each other. A star marks what is adsorbed. Energies are electronic, with no zero-point energy unless they say so. PET-MAD ran with D3 dispersion. The slab is Mo99, with its lowest 45 atoms held, in a cell of 1.67 nm² by 30 Å, with a dipole correction. Its k-mesh is 2×2 shifted for structures and 2×2 shifted for energies, which are extrapolated from a Gaussian smearing of 0.2 eV. Each energy had a search for lower electronic states. rev-vdW-DF2's also tested for a magnet, and the other methods have spin only where it found one. In a bond or a structure the slab's atoms are marked (s) and the layer's (l), and z is from the slab's highest atom under the layer alone. Atoms count as bonded within 1.22 times the sum of their covalent radii plus 0.1 Å, and hollows of different stacking aren't told apart. Wavenumbers are with the slab held still, so by the reduced mass the stretch of a bond to one of its atoms is too low, by up to about half where that atom is much the lighter. The layer is held still too, so the stretch of a heavy atom's bond to one of its light atoms can be several times too low. The layer serves as the surface. Its atoms stay near their places in the lowest arrangement found in which all touch the slab, and none of the slab's moves by over about 1.8 Å. Each energy is taken against that layer alone. Whatever the equation names is added to the whole layer. Whether such a layer would form, or last at a process's temperature, isn't tested here. Each reactant and product is at its lowest found, in a cell of its own with the whole layer.", "the_layer_alone_in_rev-vdW-DF2": {"copies_by_their_bonds": {"B to 3 Mo": 16, "B to 4 Mo": 10, "B to 1 Mo": 1}, "contacts_of_bonding_length_between_copies": {"B–B": 43}}, "search": "The learned potential PET-MAD began 18 scans and 40 guesses with the bonds half made, and refined the lowest. Another search began from a low pose of Mo((CH3)3CN)2(N(CH3)2)2* that DFT had relaxed. DFT tried only the lowest few paths, and a lower one may exist. Moves between sites are taken to be faster than the step.", "known_errors": ["Against 15 barriers of small molecules on Ru, Rh, Ir and NiAl, derived from measurements (three are those of functionals that match molecular beams, one of them RPBE), the mean absolute error was 0.41 eV (46% of the mean size) in rev-vdW-DF2, 0.50 (55%) in r²SCAN+rVV10, 0.35 (39%) in optB88-vdW and 0.16 (18%) in RPBE. On average rev-vdW-DF2 put the 7 from the gas 0.56 eV (77%) too low, the 5 splittings on the surface 0.29 eV (31%) too low and the 3 recombinations 0.28 eV (22%) too high. In rev-vdW-DF2, 29 differences between them of over 0.2 eV (0.87 on average) were 58% off, and 86% had the right sign. So rev-vdW-DF2 missed our pass mark (0.2 eV and 25%, with differences under 50% off and 85% right in sign). RPBE met it. Trends between faces are barely tested. No measured case had a halogen, a precursor or a large ligand, or was on Mo or a silicide.", "In all 26 whole reactions that were checked against tabulated enthalpies (of metal halides, carbonyls and RuO₄), all four methods put the way from the gaseous precursor to the film too far uphill, by a mean 1.6 to 1.9 eV a molecule (47% to 57% of the mean size). Their spread doesn't show this error, and how it's shared among the steps is unknown.", "That check is of clean faces. Among spectators only two values were checked, water's binding among O on Ru and CO's barrier to burning among O on Rh (with 0.44 of a layer, against the measured 0.5), and the mean absolute error was 0.18 eV (20% of the mean size) in rev-vdW-DF2, 0.33 (37%) in r²SCAN+rVV10, 0.18 (21%) in optB88-vdW and 0.27 (30%) in RPBE. These are too few for a pass.", "A lower arrangement may exist. A fragment that is no step's reactant has seldom had such a start.", "Of 161 random states and tops on covered faces, a search twice as long from another seed found one lower by over 0.1 eV for 29 (18%), by 1.12 eV at most, and only a higher one for 25. It found one for 1 of the 2 that had none.", "In 14 random cases with no spin in the narrower cells, VASP's r²SCAN+rVV10 gave the saddles' heights over their two ends within 0.008 eV of this program's on average (1.0% of their mean size), and 0.04 eV at worst."], "outcome": "The top is a saddle that was converged on DFT's forces, with a negative curvature along its mode. DFT relaxations from its two sides gave the structures before and after it. Those could stop at 0.05 eV/Å, so either may be a shelf and no true minimum.", "top_above_the_reactants_eV": {"covered": {"rev-vdW-DF2": 0.91, "r²SCAN+rVV10": 1.01, "optB88-vdW": 1.01, "RPBE": 1.06, "range": "0.15 eV, 15% of their mean size (0.10 eV without RPBE)"}, "clean": {"rev-vdW-DF2": 0.54, "r²SCAN+rVV10": 0.57, "optB88-vdW": 0.64, "RPBE": 0.61}}, "top_above_the_free_molecule_eV": {"covered": {"rev-vdW-DF2": -3.3, "r²SCAN+rVV10": -3.37, "optB88-vdW": -3.21, "RPBE": 0.4, "range": "3.77 eV, 147% of their mean size (0.16 eV without RPBE)", "signs": "differ, but only by RPBE's"}, "clean": {"rev-vdW-DF2": -4.43, "r²SCAN+rVV10": -5.14, "optB88-vdW": -4.33, "RPBE": -0.12}}, "rise_of_the_top_from_the_clean_face_eV": {"rev-vdW-DF2": 1.13, "r²SCAN+rVV10": 1.77, "optB88-vdW": 1.12, "RPBE": 0.53, "range": "1.24 eV, 109% of their mean size (0.65 eV without RPBE)", "signs": "agree"}, "rates": {"about": "By transition-state theory, at kT/h over the highest in free energy of the top and the two sides, with no tunnelling, diffusion or count of equivalent paths. Where two fragments meet, a constant is per site, and is to be multiplied by both coverages. The adsorbate's atoms vibrate harmonically on a rigid slab, with imaginary modes and those under 50 cm⁻¹ raised to that, which understates the entropy of what is loosely bound. They leave out the layer's own vibrations and the entropy of its arrangements. The products apart have no energy here, so no rise to them is counted.", "°C": [200, 300, 400], "forward": {"rev-vdW-DF2_zero_point_change_to_the_top_eV": -0.19, "rev-vdW-DF2_prefactor_over_the_top_at_300_°C_per_s": "1.0e+13", "log10_rate_constant_per_s": {"rev-vdW-DF2": [5.3, 6.7, 7.7], "r²SCAN+rVV10": [4.2, 5.8, 7.0], "optB88-vdW": [4.2, 5.8, 7.0], "RPBE": [3.7, 5.4, 6.6], "range": [1.6, 1.3, 1.1], "range_without_RPBE": [1.1, 0.9, 0.7]}}, "from_the_gas": {"about": "Of an ideal gas that is trapped at every collision, and then either leaves or takes this step, on 15 sites a nm².", "collisions_per_site_and_s_at_10_Pa": [4500.0, 4100.0, 3700.0], "log10_chance_per_collision": {"rev-vdW-DF2": [0.0, 0.0, 0.0], "r²SCAN+rVV10": [0.0, 0.0, 0.0], "optB88-vdW": [0.0, 0.0, 0.0], "RPBE": [-15.7, -14.9, -14.3], "range": [15.7, 14.9, 14.3], "range_without_RPBE": [0.0, 0.0, 0.0]}}}, "in_rev-vdW-DF2": {"apart": {"Mo((CH3)3CN)2(N(CH3)2)2*": "Mo to 5 B and 1 Mo; N to 1 B (×3)"}, "along_the_path": {"before": {"eV_against_the_top_on_the_structures_mesh": -0.84, "parting_C30–H31_Å": 1.11, "bonded": "Mo to 5 B and 1 Mo; N to 1 B (×3)"}, "top": {"eV_against_the_top_on_the_structures_mesh": 0.0, "parting_C30–H31_Å": 1.56, "bonded": "Mo to 7 B and 1 Mo; N to 1 B (×3); C to 1 Mo; H to 1 Mo"}, "after": {"eV_against_the_top_on_the_structures_mesh": -0.93, "parting_C30–H31_Å": 2.68, "bonded": "Mo to 7 B and 1 Mo; N to 1 B (×3); C to 1 Mo; H to 3 Mo"}}, "at_the_top": {"bonds_to_the_slab_Å": {"Mo1–B(l)": [2.3, 2.44, 2.55, 2.56, 2.71, 2.76, 2.81], "Mo1–Mo(s)": [3.42], "N29–B(l)": [1.44], "C30–Mo(s)": [2.39], "H31–Mo(s)": [1.79], "N34–B(l)": [1.52], "N43–B(l)": [1.51]}, "own_bonds_Å": {"C2–C6": 1.54, "C6–C7": 1.54, "C6–C11": 1.54, "Mo1–N15": 1.76, "C6–N15": 1.45, "C16–C20": 1.54, "C20–C21": 1.54, "C20–C25": 1.53, "Mo1–N29": 2.08, "C20–N29": 1.49, "Mo1–N34": 2.43, "C30–N34": 1.5, "N34–C35": 1.47, "Mo1–N43": 2.29, "C39–N43": 1.47, "N43–C44": 1.48}, "bader_charge_e": -1.48, "bader_charges_e": {"Mo1": 1.73, "C2": 0.03, "C6": 0.39, "C7": 0.03, "C11": 0.03, "N15": -1.0, "C16": 0.02, "C20": 0.35, "C21": 0.01, "C25": 0.02, "N29": -1.46, "C30": 0.09, "N34": -1.29, "C35": 0.31, "C39": 0.3, "N43": -1.35, "C44": 0.3}, "work_function_eV": {"the_layer_alone": 5.05, "with_it": 3.65}, "wavenumbers_cm-1": "1028i 38 66 71 77 87 92 113 131 137 142 170 181 184 190 196 202 207 211 221 234 241 253 258 270 275 286 291 295 299 317 324 333 348 358 362 372 380 405 419 453 488 495 499 516 535 557 593 619 671 772 783 784 861 890 893 896 901 924 925 929 964 1004 1005 1007 1014 1015 1047 1073 1095 1111 1122 1127 1136 1153 1155 1176 1179 1182 1190 1206 1217 1222 1335 1338 1340 1343 1369 1370 1377 1378 1400 1402 1409 1414 1418 1419 1421 1424 1426 1428 1430 1438 1439 1441 1441 1444 1448 1454 1459 1466 1766 2902 2910 2915 2922 2929 2936 2942 2946 2947 2952 2969 2990 2999 3002 3008 3009 3011 3012 3018 3021 3029 3032 3034 3041 3044 3050 3059 3061 3062", "structure_Å": "Mo1 0.00 0.00 2.47; C2 1.66 -1.77 5.62; H3 2.36 -1.94 6.45; H4 1.76 -2.59 4.90; H5 0.63 -1.78 6.02; C6 1.96 -0.41 4.96; C7 3.40 -0.39 4.41; H8 4.12 -0.58 5.22; H9 3.53 -1.16 3.64; H10 3.63 0.58 3.96; C11 1.80 0.68 6.05; H12 2.39 0.40 6.94; H13 0.74 0.76 6.36; H14 2.15 1.65 5.71; N15 1.03 -0.15 3.88; C16 -4.06 -0.79 3.36; H17 -3.59 -1.76 3.12; H18 -4.73 -0.94 4.23; H19 -4.68 -0.51 2.50; C20 -3.03 0.30 3.67; C21 -3.80 1.62 3.84; H22 -4.64 1.46 4.54; H23 -3.17 2.43 4.25; H24 -4.23 1.96 2.88; C25 -2.30 -0.01 4.98; H26 -3.01 -0.03 5.81; H27 -1.54 0.77 5.20; H28 -1.78 -0.98 4.94; N29 -2.04 0.36 2.55; C30 1.29 -3.13 2.37; H31 1.99 -4.02 1.29; H32 1.20 -4.10 2.89; H33 2.10 -2.55 2.81; N34 -0.04 -2.43 2.47; C35 -0.93 -3.09 3.44; H36 -1.94 -2.65 3.36; H37 -1.01 -4.17 3.23; H38 -0.56 -2.95 4.47; C39 -0.82 3.12 3.15; H40 -0.57 4.19 3.00; H41 -1.79 2.92 2.67; H42 -0.89 2.92 4.23; N43 0.22 2.27 2.55; C44 1.53 2.70 3.10; H45 1.49 2.67 4.19; H46 1.74 3.74 2.77; H47 2.33 2.05 2.73; Mo(s) -0.64 0.93 -0.76; B(l) -0.53 -2.36 1.04; B(l) 2.03 -0.83 0.79; B(l) 0.37 -0.95 0.25; B(l) -2.32 0.52 1.15; B(l) -1.31 -0.89 0.46; B(l) 1.13 0.65 0.57; B(l) 0.27 2.11 1.06; Mo(s) 1.59 -2.83 0.01"}}, "doubts": ["Some of these results are doubtful; see the notes after them."], "notes_on_the_results": {"doubts": ["In rev-vdW-DF2 1 of 3 starts of Mo((CH3)3CN)2(N(CH3)2)2* didn't stay as they were. The lowest of those became Mo((CH3)3CN)2(N(CH3)2)* + N(CH3)2*, 0.29 eV below the given state, which may be short-lived.", "In rev-vdW-DF2 3 of 7 starts of Mo((CH3)3CN)2(N(CH3)2)2* on the clean face didn't stay as they were. The lowest of those became Mo((CH3)3CN)2(N(CH3)2)* + N(CH3)2*, 1.67 eV below the given state, which may be short-lived."]}, "run_times": ["a search for a fragment's layers with the learned potential PET-MAD (139 atoms): 2,822 s on 16 vCPUs (AMD EPYC).", "anneals by molecular dynamics, and relaxations with a learned potential, and not DFT (126 atoms): 32 s on one shared H100.", "relaxations with a learned potential, and not DFT (126 atoms): 2 s on one shared H100.", "rev-vdW-DF2 relaxation of a slab in our DFT code, 5 runs (126 atoms): 224 to 648 s each on 16 vCPUs (AMD EPYC, Intel Xeon).", "rev-vdW-DF2 single point on a slab in our DFT code, with a search for lower electronic states, 4 runs (126 to 173 atoms): 75 to 2,832 s each on 16 vCPUs (AMD EPYC, Intel Xeon).", "a search for a fragment's poses with the learned potential PET-MAD (173 atoms): 2,772 s on 16 vCPUs (AMD EPYC).", "a search for a step's saddles with the learned potential PET-MAD, 2 runs (173 atoms): 1,936 to 2,843 s each on 16 vCPUs (AMD EPYC, Intel Xeon).", "rev-vdW-DF2 search for a saddle and its ends in our DFT code, with the learned potential PET-MAD choosing the steps, 2 runs (173 atoms): 2,232 to 5,476 s each on 16 vCPUs (AMD EPYC, Intel Xeon).", "r²SCAN+rVV10 single point on a slab in our DFT code, with a search for lower electronic states, 2 runs (126 to 173 atoms): 427 to 481 s each on 16 vCPUs (AMD EPYC).", "optB88-vdW single point on a slab in our DFT code, with a search for lower electronic states, 2 runs (126 to 173 atoms): 140 to 279 s each on 16 vCPUs (AMD EPYC, Intel Xeon).", "RPBE single point on a slab in our DFT code, with a search for lower electronic states, 2 runs (126 to 173 atoms): 105 to 109 s each on 16 vCPUs (Intel Xeon).", "rev-vdW-DF2 force constants of an adsorbate by finite differences in our DFT code, 8 runs (173 atoms): 1,693 to 2,228 s each on 16 vCPUs (AMD EPYC, Intel Xeon)."]}